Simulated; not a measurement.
{"formula": "ThPaN3", "space_group": "Pnma", "property": "refractive index and optical absorption", "method": {"name": "r²SCAN by independent particles, moved to HSE06's gap, without excitons, local fields, phonons or spin–orbit coupling", "program": "dft", "known_error": "In our tests on 54 crystals with direct gaps over 1.2 eV, it missed the refractive index measured below the gap by 3% on average, while Abbe numbers were about a quarter too high, and absorption near the edge was often only half the measured."}, "notes": ["If p, d or f levels of Pa form a band edge, spin–orbit coupling mixes them, which can brighten a weak or forbidden transition, though not one that parity forbids, and can shrink the spread between polarisations. r²SCAN misplaces the f levels of Pa, so the transitions from or to them are unreliable.", "The onsets share the error of HSE06's gap. In our three tests on gaps that end in an empty f level, HSE06 without spin–orbit coupling lay 0 to 1.1 eV above the measured optical gap.", "Coordinates of k are in the reciprocal axes of the conventional cell.", "The remaining notes are on the crystal's structure and ground state.", "Few compounds of Pa have been made, so a missing competing phase is likelier than usual.", "The gap in r²SCAN is typically 20 to 30% too narrow, by our tests.", "With spin–orbit coupling a gap in r²SCAN is usually too narrow, so it needn't be nearer the real one than the gap without."], "caution": "Some of these results are doubtful; see the notes after them.", "values": {"refractive_index_at_long_wavelengths": 2.77, "electronic_permittivity": 7.65, "refractive_index_at_589_nm": 2.93, "refractive_index_at_589_nm_by_polarisation": {"along a": 2.93, "along b": 2.86, "along c": 2.99}, "birefringence_at_long_wavelengths": 0.115, "birefringence_at_589_nm": 0.133, "abbe_number": 14, "onset_of_direct_absorption_at_1_per_μm_eV": 3.35, "onset_above_band_gap_eV": 0.15, "onset_of_direct_absorption_at_10_per_μm_eV": 3.66, "direct_absorption_at_589_nm_per_μm": 0, "efficiency_of_an_ideal_solar_cell_0.5_μm_thick_by_direct_absorption_percent": 2.1}, "structure": {"cell": {"a": 6.088, "b": 8.726, "c": 5.944}, "sites": [["Th", "4c", 0.0434, 0.25, 0.4878], ["Pa", "4a", 0, 0, 0], ["N", "4c", 0.4378, 0.25, 0.6308], ["N", "8d", 0.192, 0.5707, 0.696]], "relaxed_in": "r²SCAN", "starting_structure": "a guess, made by putting other elements into another crystal's structure, and relaxing or resizing it with learned potentials"}, "ground_state": {"method": "r²SCAN", "program": "dft", "energy_above_hull_meV_per_atom": 0, "magnetic_order": "none"}, "notes_on_the_results": {"notes": ["Every transition is moved up by 0.87 eV, which makes the least direct gap 3.21 eV, as in HSE06. That is also its band gap, to within 0.02 eV.", "The transition across r²SCAN's least direct gap, at a point near k = (0.2, 0, 0), is weak: its Kane energy 2|p|²/m is 0.10 eV, as a mean over polarisations (0.00 along a, 0.00 along b and 0.31 along c). The first transition at that point whose mean Kane energy is 1 eV or more lies 1.53 eV higher.", "Some polarisation reaches 1 per μm at 3.23 eV, and at 3.41 eV all of them do, a spread of 0.18 eV. By axis, it is first reached at 3.41 eV along a, 3.38 eV along b and 3.23 eV along c.", "Up to 10 eV, the mean ε₂, smoothed by 0.1 eV, has a peak of 12 at 5.6 eV.", "Spin–orbit coupling, which is left out, narrows the least direct gap by 0.23 eV, and may move the onsets by as much."]}, "run_times": {"this_property": ["HSE06 single point with band energies (20 atoms, 32 k-points, bands at 4 k-points): 91 s on 16 vCPUs (AMD EPYC).", "r²SCAN single point with independent-particle optics (20 atoms, 72 k-points, 36-point k-mesh for the optics, 242 bands, k·p interpolation between the k-points): 2.6 min on 4 vCPUs (Intel Xeon).", "r²SCAN single point with independent-particle optics (20 atoms, 72 k-points, 1 k-point for the optics, 126 empty bands): 41 s on 4 vCPUs (Intel Xeon).", "Together these used 37 vCPU-minutes."]}}